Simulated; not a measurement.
{"formula": "CaBiCrO5", "space_group": "Pbca", "property": "electric field gradients and quadrupole couplings", "method": {"name": "r²SCAN+U (U = 1 eV on Cr)", "program": "dft", "known_error": "In our tests on 74 crystals, none a known magnet or with a U, 83 quadrupole couplings lay typically 10% from the measured ones, but small ones can be far off, and in four salts with nearly degenerate d orbitals Fe's Mössbauer splittings were mostly 1.6 to 3 times too large."}, "notes": ["The gradients are for atoms at rest. Vzz is the tensor's principal value of largest size. A coupling is the size of eQVzz/h, for the isotope's tabulated quadrupole moment Q (Stone, IAEA, INDC(NDS)-0833, 2021, and for Bi arXiv:2503.19488). A site's number counts its element's sites in the structure's order. The gradients are calculated with harder PAW data than usual, which can change the gradients at elements other than Bi by about a tenth.", "Spin–orbit coupling is left out, which can move the gradients at and beside Bi. In our tests it moved some heavy elements' by next to nothing, and Bi's in Bi₂Se₃ by over half.", "The gradients are those of the magnetic state, whose order, uneven filling of the orbitals or slight distortion can give a site a gradient or an asymmetry that the structure's symmetry forbids. Where it makes a site's atoms differ, the largest is given. An NQR line leaves out the hyperfine field of that order, which would split it.", "The remaining notes are on the crystal's structure and ground state.", "r²SCAN+U can choose the wrong magnetic order, or give one to a crystal that really has none."], "caution": "Some of these results are doubtful; see the notes after them.", "structure": {"cell": {"a": 5.453, "b": 15.401, "c": 11.121}, "sites": [["Ca", "8c", 0.0076, 0.0539, 0.1416], ["Bi", "8c", 0.0477, 0.734, 0.1523], ["Cr", "8c", 0.0148, 0.0966, 0.5953], ["O", "8c", 0.0462, 0.1974, 0.6657], ["O", "8c", 0.1357, 0.5295, 0.8141], ["O", "8c", 0.1612, 0.6205, 0.0299], ["O", "8c", 0.2044, 0.5693, 0.5466], ["O", "8c", 0.2391, 0.1545, 0.2675]], "relaxed_in": "r²SCAN+U (U = 1 eV on Cr)", "starting_structure": "a calculated one from the Materials Project"}, "values": {"sites": {"Ca": {"Vzz_1e21_V_per_m2": -1.23, "asymmetry": 0.7, "isotope": "43Ca", "quadrupole_coupling_size_MHz": 1.21, "highest_NQR_line_MHz": 0.247}, "Bi": {"Vzz_1e21_V_per_m2": -60.4, "asymmetry": 0.36, "Vzz_axis": "at 20° to its shortest bond (to O)", "isotope": "209Bi", "quadrupole_coupling_size_MHz": 617, "highest_NQR_line_MHz": 102}, "Cr": {"Vzz_1e21_V_per_m2": 7.36, "asymmetry": 0.76, "isotope": "53Cr", "quadrupole_coupling_size_MHz": 26.7, "highest_NQR_line_MHz": 14.6}, "O1": {"Vzz_1e21_V_per_m2": -6.21, "asymmetry": 0.66, "isotope": "17O", "quadrupole_coupling_size_MHz": 3.84, "highest_NQR_line_MHz": 1.07}, "O2": {"Vzz_1e21_V_per_m2": -3.96, "asymmetry": 0.47, "isotope": "17O", "quadrupole_coupling_size_MHz": 2.45, "highest_NQR_line_MHz": 0.707}, "O3": {"Vzz_1e21_V_per_m2": 4.87, "asymmetry": 0.99, "isotope": "17O", "quadrupole_coupling_size_MHz": 3.01, "highest_NQR_line_MHz": 0.798}, "O4": {"Vzz_1e21_V_per_m2": -3.59, "asymmetry": 0.77, "isotope": "17O", "quadrupole_coupling_size_MHz": 2.22, "highest_NQR_line_MHz": 0.61}, "O5": {"Vzz_1e21_V_per_m2": -6.83, "asymmetry": 0.86, "isotope": "17O", "quadrupole_coupling_size_MHz": 4.23, "highest_NQR_line_MHz": 1.14}}}, "ground_state": {"method": "r²SCAN+U", "program": "dft", "energy_above_hull_meV_per_atom": 24, "magnetic_order": "ferromagnetic", "kind_of_order_is_decided_in_this_method": false}, "notes_on_the_results": {"notes": ["By Löwdin's projections, Bi's p orbital along the axis of Vzz holds 0.68 electrons, and the two across it 0.51 each on average. These counts move charge from anions to cations, so they compare only between sites with like neighbours, and to about 0.03 electron. In our tests an imbalance of under 0.2 electron followed the gradient poorly.", "Where the asymmetry is near 1, Vzz's sign and axis say little.", "The remaining notes are on the crystal's structure and ground state.", "The magnetic order is undecided, since the lowest states are too close to rank with confidence.", "The gap depends on the order: in r²SCAN+U and on the same k-points, another state, with opposed spins and no net moment, has a gap that is 0.19 eV wider.", "The electrons with a U may settle in several states, and this is the lowest that a search found in this cell.", "The ground state's band edges weren't searched for again with spin–orbit coupling, so its gap with that may be too wide.", "In our tests on oxides of tetravalent or pentavalent Cr, so narrow a gap in r²SCAN with a U was typically a quarter of HSE06's. So it may be several times too narrow, though the only one that we could set against measurement was too wide."]}, "run_times": {"this_property": ["r²SCAN+U single point with electric field gradients (64 atoms, 48 k-points, spin-polarised, 800 eV cutoff): 4.1 min on 32 vCPUs (Intel Xeon).", "r²SCAN+U single point (64 atoms, 48 k-points, spin-polarised): 3.5 min on 16 vCPUs (Intel Xeon).", "Together these used 3.1 vCPU-hours."]}}